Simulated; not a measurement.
{"formula": "MnCu8Ga2", "space_group": "C2/m", "property": "Bader charges", "method": {"name": "r²SCAN, with Bader's analysis of the density", "program": "our DFT code", "known_error": "In our tests on over 100 crystals, our DFT code's and VASP's mean charges of an element differed by 0.01 e in the median, and by about 0.3 e at most, in perchlorates, where our DFT code's match a calculation with all the electrons."}, "notes": ["Sites are numbered by element in the order of the structure's list, and are given only where an element's atoms differ by 0.05 e or more.", "A Bader charge is not an oxidation state: in a salt it's usually smaller, and in an alloy it also counts how the atoms share the space.", "Our own script averages the atoms' charges, and gives any maximum of the density on a bond between two like atoms of a non-metal or metalloid to those atoms.", "Electrons between the atoms, as in an electride, count as an atom's unless the density has a maximum there.", "The remaining notes are on the crystal's structure and ground state.", "r²SCAN can give a metal moments that are too large, or that the real one lacks, and can choose the wrong order."], "values": {"mean_charges_e": {"Mn": 0.7, "Cu": -0.14, "Ga": 0.19}, "charges_of_unlike_sites_e": {"Cu1": -0.11, "Cu2": -0.13, "Cu3": -0.18, "Cu4": -0.12}, "mean_basin_volumes_Å3": {"Mn": 11.2, "Cu": 12.3, "Ga": 13.0}}, "structure": {"cell": {"a": 13.003, "b": 3.73, "c": 5.86, "beta": 107.44}, "sites": [["Mn", "2a", 0, 0, 0], ["Cu", "4i", 0.0913, 0, 0.4602], ["Cu", "4i", 0.1807, 0, 0.9121], ["Cu", "4i", 0.3621, 0, 0.8095], ["Cu", "4i", 0.4559, 0, 0.2734], ["Ga", "4i", 0.2753, 0, 0.3483]], "relaxed_in": "r²SCAN", "starting_structure": "a calculated one from the Alexandria database"}, "ground_state": {"method": "r²SCAN", "program": "our DFT code", "energy_above_hull_meV_per_atom": 46, "magnetic_order": "antiferromagnetic"}, "run_times": {"this_property": ["Our DFT code, r²SCAN single point with Bader charges (22 atoms, 432 k-points, spin-polarised): 1.7 min on 16 vCPUs (AMD EPYC)."]}}